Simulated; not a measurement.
{"formula": "Cu2Al2TeS3", "space_group": "C2", "property": "infrared spectrum", "method": {"name": "r²SCAN, from the harmonic vibrations at Γ and the Born charges", "program": "dft", "known_error": "In our tests of r²SCAN on 200 measured infrared and Raman lines of 41 crystals, half of the frequencies were within 1.6% and nine in ten within 7%, soft ones worst, but no intensity was compared with a measurement."}, "notes": ["By symmetry, the optical modes are 10A + 11B, seen in both Raman and infrared spectra.", "Only a few kinds of bond are examined in naming a mode's motion, so it may also stretch others.", "The lines are at their harmonic, transverse frequencies. Stability away from Γ wasn't calculated. Intensities are areas, averaged over directions and for a mole of the formula as it's written. A relative one has the largest as 100. Brackets give the direction of the field that is absorbed. Only the main shares of the kinetic energy are given.", "The values leave out spin–orbit coupling.", "The remaining notes are on the crystal's structure and ground state.", "r²SCAN puts Cu's and Ag's filled d levels too high, so such a compound's gap is typically 0.6 to 1.1 eV too narrow, and can close."], "values": {"infrared_active_lines": 21, "strongest_line_cm-1": 426, "its_intensity_km_per_mol": 772, "total_intensity_km_per_mol": 2641, "highest_polar_longitudinal_frequency_cm-1": 469, "lines": [{"frequency_cm-1": 73, "symmetry": "B (⊥ b)", "relative_intensity": 0, "raman_active": true, "kinetic_energy": "Cu 69%"}, {"frequency_cm-1": 76, "symmetry": "A (∥ b)", "relative_intensity": 0, "raman_active": true, "kinetic_energy": "Cu 75%"}, {"frequency_cm-1": 97, "symmetry": "B (⊥ b)", "relative_intensity": 0, "raman_active": true, "kinetic_energy": "Cu 50%, Te 36%"}, {"frequency_cm-1": 101, "symmetry": "A (∥ b)", "relative_intensity": 0, "raman_active": true, "kinetic_energy": "Cu 81%"}, {"frequency_cm-1": 124, "symmetry": "B (⊥ b)", "relative_intensity": 0, "raman_active": true, "kinetic_energy": "Cu 38%, Al 30%, S 28%"}, {"frequency_cm-1": 141, "symmetry": "A (∥ b)", "relative_intensity": 1, "raman_active": true, "kinetic_energy": "Cu 54%, Al 22%, S 22%"}, {"frequency_cm-1": 164, "symmetry": "A (∥ b)", "relative_intensity": 0, "raman_active": true, "kinetic_energy": "Cu 33%, Te 32%, Al 19%"}, {"frequency_cm-1": 173, "symmetry": "B (⊥ b)", "relative_intensity": 2, "raman_active": true, "kinetic_energy": "Te 53%, Cu 42%"}, {"frequency_cm-1": 188, "symmetry": "B (⊥ b)", "relative_intensity": 1, "raman_active": true, "kinetic_energy": "S 44%, Al 24%, Cu 22%", "motion": "stretches Cu–S"}, {"frequency_cm-1": 232, "symmetry": "A (∥ b)", "relative_intensity": 0, "raman_active": true, "kinetic_energy": "S 54%, Al 27%"}, {"frequency_cm-1": 250, "symmetry": "A (∥ b)", "relative_intensity": 7, "raman_active": true, "kinetic_energy": "S 85%", "motion": "stretches Cu–S"}, {"frequency_cm-1": 259, "symmetry": "B (⊥ b)", "relative_intensity": 12, "raman_active": true, "kinetic_energy": "S 80%", "motion": "stretches Cu–S"}, {"frequency_cm-1": 268, "symmetry": "B (⊥ b)", "relative_intensity": 3, "raman_active": true, "kinetic_energy": "S 93%", "motion": "stretches Cu–S"}, {"frequency_cm-1": 279, "symmetry": "A (∥ b)", "relative_intensity": 1, "raman_active": true, "kinetic_energy": "S 77%, Al 18%"}, {"frequency_cm-1": 292, "symmetry": "B (⊥ b)", "relative_intensity": 16, "raman_active": true, "kinetic_energy": "Al 43%, S 42%"}, {"frequency_cm-1": 365, "symmetry": "A (∥ b)", "relative_intensity": 13, "raman_active": true, "kinetic_energy": "Al 72%, S 24%"}, {"frequency_cm-1": 373, "symmetry": "B (⊥ b)", "relative_intensity": 47, "raman_active": true, "kinetic_energy": "S 61%, Al 37%", "motion": "stretches Al–S"}, {"frequency_cm-1": 406, "symmetry": "B (⊥ b)", "relative_intensity": 44, "raman_active": true, "kinetic_energy": "Al 65%, S 35%", "motion": "stretches Al–S"}, {"frequency_cm-1": 408, "symmetry": "A (∥ b)", "relative_intensity": 69, "raman_active": true, "kinetic_energy": "Al 51%, S 49%", "motion": "stretches Al–S"}, {"frequency_cm-1": 423, "symmetry": "A (∥ b)", "relative_intensity": 24, "raman_active": true, "kinetic_energy": "Al 67%, S 33%", "motion": "stretches Al–S"}, {"frequency_cm-1": 426, "symmetry": "B (⊥ b)", "relative_intensity": 100, "raman_active": true, "kinetic_energy": "S 51%, Al 49%", "motion": "stretches Al–S"}]}, "structure": {"cell": {"a": 12.073, "b": 5.477, "c": 5.485, "beta": 116.09}, "sites": [["Cu", "4c", 0.1373, 0, 0.8612], ["Al", "4c", 0.1321, 0.5441, 0.4006], ["Te", "2a", 0, 0.2658, 0], ["S", "2b", 0, 0.7727, 0.5], ["S", "4c", 0.25, 0.2785, 0.7402]], "relaxed_in": "r²SCAN", "starting_structure": "a calculated one from the Open Quantum Materials Database"}, "ground_state": {"method": "r²SCAN", "program": "dft", "energy_above_hull_meV_per_atom": 46, "magnetic_order": "none"}, "notes_on_the_results": {"notes": ["The Born charges, as means over directions and each element's atoms, are 0.70 for Cu, 2.67 for Al, −1.18 for Te and −1.85 for S. A line's dipole needn't follow from the mean Born charges, since their principal values run from −1.73 to −0.76 for Te and from −2.60 to −1.23 for S."]}, "run_times": {"this_property": ["r²SCAN DFPT Γ-point phonons, permittivity and Born charges with their ground state (8 atoms, 96 k-points, further k-points of its own for the field's response): 49 s on 16 vCPUs (AMD EPYC)."]}}